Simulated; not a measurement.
{"formula": "Cu6Zn8Ga", "space_group": "R-3", "property": "optical response and colour of a metal", "method": {"name": "r²SCAN", "program": "dft", "known_error": "In our tests on 21 metals, its reflectance near 633 nm missed the measured one by 4 percentage points in the median, but by 19 to 28 in copper, TiN and AuAl₂, and in an earlier test by 38 in VN."}, "notes": ["The spectrum is that of independent particles, without local fields or spin–orbit coupling. The free electrons' damping isn't calculated, but taken as 0.1 eV. The transitions between bands are smeared by 0.1 eV, and their lifetimes, which would smooth peaks and dips, are left out.", "A reflectance is a flat surface's at normal incidence, and the colour is that of its mirror reflection in daylight. They and ε are means over polarisations. The film is free-standing and has that mean ε, and the sunlight is AM1.5G. The sphere is far smaller than the wavelength, and a value for a range is a mean over photon energy. The dip is the lowest clear local minimum from 390 to 750 nm, and its place is only rough.", "r²SCAN puts the filled d bands of Cu too high, so any transitions from them begin too low, in a true metal by some tenths of an eV.", "The lowest plasmon is taken as the first energy at which ε₁ rises through zero with an ε₂ under 2, or under 5 if that zero is sharp. The strongest peak of energy loss can lie far higher. Over 8 eV ε₁ often grazes zero, so the plasmon can be many eV wide, and another zero could have counted. Its energy hasn't been tested against measurement."], "values": {"unscreened_plasma_energy_of_free_electrons_eV": 7.06, "least_unscreened_plasma_energy_over_polarisations_eV": 6.69, "polarisation_of_plasmon_and_onset": "none, as they are those of the mean ε", "lowest_plasmon_eV": 13.24, "interband_onset_eV": null, "reflectance_percent": {"450 nm": 54, "550 nm": 69, "633 nm": 69, "650 nm": 70}, "permittivity_at_633_nm": {"ε1": -12, "ε2": 15}, "dip_in_reflectance": {"wavelength_nm": 430, "reflectance_percent": 52}, "interband_ε2": {"0.5 eV": 73, "0.75 eV": 24, "1 eV": 10, "1.25 eV": 8.4, "1.5 eV": 18, "2 eV": 15, "3 eV": 13, "5 eV": 5.3}, "plasmonic_quality_−ε1/ε2_at_633_nm": 0.77, "colour_CIELAB": {"L*": 86, "a*": -3, "b*": 11, "C*": 12}, "sunlight_absorbed_by_an_opaque_piece_percent": 25, "daylight_through_a_10_nm_film_percent": 28, "width_of_hyperbolic_range_eV": 0.0, "absorption_of_a_small_sphere_in_water_um2_per_um3": {"400 to 700 nm": 19, "700 to 1350 nm": 3.7}, "mean_interband_ε2_from_800_to_2500_nm": 20}, "structure": {"cell": {"a": 7.038, "c": 14.88}, "sites": [["Cu", "18f", -0.0015, 0.3321, 0.9546], ["Zn", "6c", 0, 0, 0.3306], ["Zn", "18f", 0.0011, 0.6621, 0.8777], ["Ga", "3a", 0, 0, 0]], "relaxed_in": "r²SCAN", "starting_structure": "a calculated one from the Alexandria database"}, "ground_state": {"method": "r²SCAN", "program": "dft", "energy_above_hull_meV_per_atom": 70, "magnetic_order": "none"}, "notes_on_the_results": {"notes": ["The free electrons' plasma energy is 7.06 eV (7.2 across c and 6.7 along c). With the transitions between bands, the lowest plasmon lies at 13.24 eV, where the mean ε₁ rises through zero and ε₂, with the free electrons' part, is 1.0.", "Up to 8 eV, the mean ε₂ of the transitions between bands has local peaks of 20 at 1.6 eV and 13 at 3.2 eV. It is already over 1 at 0.3 eV, the lowest energy that is looked at, so no onset is given. A clear window, in which it stays under 1 just above the plasmon, is looked for only where the plasmon lies under 5 eV.", "At 633 nm, by axis, ε is −16 + 13i across c and −3.0 + 19i along c. Depending on the polarisation, it reflects 75% across c and 56% along c, a contrast of 19 points.", "The absorption of a small sphere of it in water has no strong, clear peak between 0.5 and 5 eV, but rises to 100 μm² per μm³ by 5 eV. The sphere's plasmon needs ε₁ near −3.5 and a small ε₂."]}, "run_times": {"this_property": ["r²SCAN single point with independent-particle optics (15 atoms, 7×7×7 k-mesh, 180 bands, k·p interpolation between the k-points): 99 s on 16 vCPUs (Intel Xeon)."]}}